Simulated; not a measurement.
{"formula": "KLiCdH4", "space_group": "P6_3", "property": "refractive index and optical absorption", "method": {"name": "r²SCAN by independent particles, moved to HSE06's gap, without excitons, local fields, phonons or spin–orbit coupling", "program": "dft", "known_error": "In our tests on 54 crystals with direct gaps over 1.2 eV, it missed the refractive index measured below the gap by 3% on average, while Abbe numbers were about a quarter too high, and absorption near the edge was often only half the measured."}, "notes": ["Coordinates of k are in the reciprocal axes of the conventional cell.", "The remaining notes are on the crystal's structure and ground state.", "The gap in r²SCAN is typically 20 to 30% too narrow, by our tests."], "structure": {"cell": {"a": 5.334, "c": 9.108}, "sites": [["K", "2a", 0, 0, 0], ["Li", "2b", "1/3", "2/3", 0.1961], ["Cd", "2b", "1/3", "2/3", 0.7948], ["H", "2b", "1/3", "2/3", 0.9958], ["H", "6c", 0.0072, 0.6688, 0.7405]], "relaxed_in": "r²SCAN", "starting_structure": "a calculated one, made by putting other elements into a structure from the Materials Project or the Crystallography Open Database and relaxing it with the learned potential PET-OMat"}, "values": {"refractive_index_at_long_wavelengths": 1.72, "electronic_permittivity": 2.95, "refractive_index_at_589_nm": 1.76, "refractive_index_at_589_nm_by_polarisation": {"across c": 1.77, "along c": 1.76}, "birefringence_at_long_wavelengths": 0.007, "birefringence_at_589_nm": 0.008, "abbe_number": 22, "onset_of_direct_absorption_at_1_per_μm_eV": 5.21, "onset_above_band_gap_eV": 0.09, "onset_of_direct_absorption_at_10_per_μm_eV": 5.53, "direct_absorption_at_589_nm_per_μm": 0, "efficiency_of_an_ideal_solar_cell_0.5_μm_thick_by_direct_absorption_percent": 0.0}, "ground_state": {"method": "r²SCAN", "program": "dft", "energy_above_hull_meV_per_atom": 35, "magnetic_order": "none"}, "notes_on_the_results": {"notes": ["Every transition is moved up by 0.66 eV, which makes the least direct gap 5.21 eV, as in HSE06. The band gap in HSE06 is 5.12 eV, and without phonons nothing is absorbed between the two.", "The transition across r²SCAN's least direct gap, at a point near k = (0.23, 0.01, 0), is weak: its Kane energy 2|p|²/m is 0.21 eV, as a mean over polarisations (0.31 across c and 0.00 along c). The first transition at that point whose mean Kane energy is 1 eV or more lies 0.37 eV higher.", "Some polarisation reaches 1 per μm at 5.21 eV, and at 5.30 eV all of them do, a spread of 0.09 eV. By axis, it is first reached at 5.21 eV across c and 5.30 eV along c.", "Up to 12 eV, the mean ε₂, smoothed by 0.1 eV, has peaks of 6.0 at 5.9 eV and 6.5 at 6.7 eV.", "The onsets share the error of HSE06's gap. In our tests on crystals other than halides to which it gave 4 to 6 eV, HSE06 missed 14 measured band gaps by 0.4 eV on average, nearly always too narrow, and 28 edges of absorption by as much, either way."]}, "run_times": {"this_property": ["HSE06 single point with band energies (14 atoms, 32 k-points, bands at 5 k-points): 31 s on 16 vCPUs (Intel Xeon).", "r²SCAN single point with independent-particle optics (14 atoms, 81 k-points, 83 bands, k·p interpolation between the k-points): 40 s on 4 vCPUs (Intel Xeon).", "r²SCAN single point with independent-particle optics (14 atoms, 81 k-points, 1 k-point for the optics, 29 empty bands): 15 s on 4 vCPUs (Intel Xeon).", "Together these used 12 vCPU-minutes."]}}